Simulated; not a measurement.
{"formula": "SrCoI4", "space_group": "I4_1/amd", "property": "Bader charges", "method": {"name": "r²SCAN+U+rVV10 (U = 2.3 eV on Co), with Bader's analysis of the density", "program": "our DFT code", "known_error": "In our tests on over 100 crystals, our DFT code's and VASP's mean charges of an element differed by 0.01 e in the median, and by about 0.3 e at most, in perchlorates, where our DFT code's match a calculation with all the electrons."}, "notes": ["A Bader charge is not an oxidation state: in a salt it's usually smaller, and in an alloy it also counts how the atoms share the space.", "Our own script averages the atoms' charges, and gives any maximum of the density on a bond between two like atoms of a non-metal or metalloid to those atoms.", "The values leave out spin–orbit coupling.", "The remaining notes are on the crystal's structure and ground state.", "In our tests on five chlorides and bromides, the gap in r²SCAN with a U was up to 1.5 eV too narrow.", "With spin–orbit coupling a gap in r²SCAN+U+rVV10 is usually too narrow, so it needn't be nearer the real one than the gap without.", "r²SCAN+U+rVV10 can choose the wrong magnetic order, or give one to a crystal that really has none."], "values": {"mean_charges_e": {"Sr": 1.57, "Co": 0.91, "I": -0.62}, "mean_basin_volumes_Å3": {"Sr": 20.5, "Co": 15.5, "I": 52.4}}, "structure": {"origin_choice": 2, "cell": {"a": 10.458, "c": 9.225}, "sites": [["Sr", "4a", 0, 0.75, 0.125], ["Co", "4b", 0, 0.25, 0.375], ["I", "16h", 0, 0.0635, 0.1902]], "relaxed_in": "r²SCAN+U+rVV10 (U = 2.3 eV on Co)", "starting_structure": "a guess, made by putting other elements into a known structure and scaling its cell"}, "ground_state": {"method": "r²SCAN+U+rVV10", "program": "our DFT code", "energy_above_hull_meV_per_atom": 62, "magnetic_order": "antiferromagnetic"}, "notes_on_the_results": {"notes": ["The basins leave out 3% of the cell, where the density is under 0.001 electrons per bohr³."]}, "run_times": {"this_property": ["Our DFT code, r²SCAN+U+rVV10 single point with Bader charges (12 atoms, 72 k-points, spin-polarised): 3.3 min on 4 vCPUs (Intel Xeon)."]}}